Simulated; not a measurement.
{"formula": "LaY2ScS6", "space_group": "R3", "property": "spontaneous polarisation and its reversal", "method": {"name": "r²SCAN+rVV10, by the Berry phase along a path from a relaxed non-polar structure, at 0 K", "program": "The DFT code, with our own scripts for that structure, the path, the branch and the barrier", "known_error": "In our tests on 22 ferroelectric phases, the polarisation at 0 K was typically 28% from the one measured at finite temperature and usually too high, by half or more in all five with barriers under 5 meV per atom. At worst it was 6.6 times the measured one in SrBi₂Ta₂O₉ and 3.5 times in Sn₂P₂S₆, or 1.9 and 2.3 times other published values, which we took up only after seeing those misses. No measurement tests the barrier or the field."}, "notes": ["The polarisation by this route is the change from the reference, a non-polar structure halfway to the reversed crystal, on the one branch that the Berry phase follows over 7 points of a path from there to the crystal, which are interpolated and not relaxed. It is the charge that this route carries, and one that moves other atoms, or turns whole molecules, can give another size or the opposite sign.", "The reference was relaxed with its symmetry held, and is given with its own axes, origin and order of sites.", "The shifts of the crystal's sites run from the reference to the crystal, and are measured from the mean of the S atoms.", "The reference is the top of the path. Another route could be easier.", "The ideal field comes from the path's steepest slope of the energy against the polarisation, with the whole crystal turning over at once. Real crystals switch at far lower fields, by moving the walls between domains, if they don't break down first.", "Of three far references that were found, DFT was given only the two that a learned potential, PET-OMat, chose after relaxing each itself. No value here is the potential's.", "References were sought only in the crystal's primitive cell. An antipolar order that needs a larger cell wasn't tried, and could lie far lower, even below the crystal.", "Beside a near reference, a far one is taken for the top of the polar well only where a firm path with a low barrier leads to it.", "The remaining notes are on the crystal's structure and ground state.", "The gap in r²SCAN+rVV10 is typically 20 to 30% too narrow, by our tests."], "caution": "Some of these results are doubtful; see the notes after them.", "structure": {"cell": {"a": 6.886, "c": 18.287}, "sites": [["La", "3a", 0, 0, 0], ["Y", "3a", 0, 0, 0.2064], ["Y", "3a", 0, 0, 0.7155], ["Sc", "3a", 0, 0, 0.5141], ["S", "9b", 0.0107, 0.362, 0.7784], ["S", "9b", 0.0606, 0.6923, 0.2758]], "relaxed_in": "r²SCAN+rVV10", "starting_structure": "a calculated one from the Alexandria database"}, "values": {"spontaneous_polarisation_μC_per_cm2": null, "switching_barrier_upper_bound_meV_per_atom": 184, "polar_well_depth_upper_bound_meV_per_atom": 184, "ideal_switching_field_upper_bound_MV_per_cm": 33.8, "polarisation_by_this_route_μC_per_cm2": 56.8, "its_components_along_the_axes_μC_per_cm2": {"c": 56.8}, "quanta_between_branches_μC_per_cm2": {"c": 117}, "shifts_along_the_polarisation_Å": {"La": 1.03, "Y1": 0.25, "Y2": 0.38, "Sc": 1.29, "S1": 0.02, "S2": -0.02}, "reference_band_gap_eV": 1.92, "reference_energy_above_the_crystal_meV_per_atom": 184, "reference_structure": {"space_group": "R32", "cell": {"a": 7.092, "c": 17.321}, "sites": [["La", "3a", 0, 0, 0], ["Y", "6c", 0, 0, 0.2491], ["Sc", "3b", 0, 0, 0.5], ["S", "9d", 0.6144, 0, 0], ["S", "9e", 0.348, 0, 0.5]]}}, "ground_state": {"method": "r²SCAN+rVV10", "program": "dft", "energy_above_hull_meV_per_atom": 95, "magnetic_order": "none"}, "notes_on_the_results": {"notes": ["The polarisation is given as this route's and not as the crystal's, since the crystal nearly has a centre of symmetry but for the order of its elements. The route takes ions to other sites, and the crystal's own distortion may give far less.", "The path has a gap at every point that was calculated.", "The search went on to far references, which take a large shear, or a shift of over 1.2 Å for some atom or 0.56 Å as a root mean square. Their paths' values are printed only for comparison, since a real crystal may well not switch by so long a route.", "A far one, in space group P-1, lies 182 meV per atom above the crystal. Its unrelaxed path's barrier is 344 meV per atom, and it carries 56.8 μC/cm².", "A far one, in space group R32, lies 198 meV per atom above the crystal. Its unrelaxed path's barrier is 902 meV per atom, and it carries 60.3 μC/cm²."]}, "run_times": {"this_property": ["r²SCAN+rVV10 relaxation, 3 runs (10 atoms, 50 k-points): from 15 s (2 steps) to 45 s (11 steps) on 4 vCPUs (Intel Xeon), summing to 88 s.", "r²SCAN+rVV10 relaxation, 4 runs (10 atoms): from 3 s (50 k-points, 2 steps) to 11 s (50 k-points, 10 steps) on 16 vCPUs, summing to 32 s.", "r²SCAN+rVV10 single point, 3 runs (10 atoms, 196 k-points): 22 to 23 s each on 4 vCPUs (Intel Xeon), summing to 68 s.", "r²SCAN+rVV10 single point (10 atoms, 180 k-points): 5 s on 16 vCPUs (AMD EPYC).", "r²SCAN+rVV10 single point with band energies, 5 runs (10 atoms, 50 k-points): from 13 s (bands at 3 k-points) to 34 s (bands at 40 k-points) on 4 vCPUs (Intel Xeon), summing to 1.8 min.", "r²SCAN+rVV10 single point with band energies, 2 runs (10 atoms, 100 k-points): 7 s (bands at 7 k-points) and 20 s (bands at 301 k-points) on 16 vCPUs (Intel Xeon).", "r²SCAN+rVV10 single point with Berry-phase polarisation, 16 runs (10 atoms, 5×5×5 k-mesh): 16 to 24 s each on 4 vCPUs (Intel Xeon), summing to 5.3 min.", "r²SCAN+rVV10 single point with Berry-phase polarisation, 11 runs (10 atoms, 7×7×7 k-mesh): 14 to 40 s each on 16 vCPUs (Intel Xeon), summing to 5.1 min.", "The learned potential PET-OMat, screening of polarisation-switching paths (10 atoms, 3 paths): 19 s on 4 vCPUs (AMD EPYC).", "Together these used 2.3 vCPU-hours."]}}